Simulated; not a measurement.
{"formula": "Sr4Cu2O7", "space_group": "P2_1/c", "property": "point defect", "of": {"defect": "La on Sr's site", "site": ["Sr", "4e", 0.2876, 0.2247, 0.2051]}, "method": {"name": "r²SCAN supercell at one k-point, searched from several starting structures in PBEsol, corrected for its size, and set against HSE06's band edges", "program": "VASP 6.6.1, with our DFT code for the band edges and the permittivity, and pydefect 0.10.1 for the correction"}, "notes": ["Charges from +1 to −1 were calculated, in a supercell of 104 atoms whose images lie 10.9 Å apart. There, at one mean-value k-point, away from Γ, VASP relaxed eleven defect structures with PBEsol, and then, with r²SCAN, the best at each charge that the defect held. A relaxation stops, often at its first step in the second functional, once it is predicted to gain under 4 meV more in the first or 8 meV in the second, and that gain is counted. One that runs out of steps may have up to 50 meV left. The size correction (after Kumagai and Oba) uses a static permittivity of 11.6 to 16.5 by axis. Of two sites it is on the one that is lowest at a charge of +1, by 0.00 eV in PBEsol. Its other charges were started only there, and on another site its levels may differ.", "Only the nearest neighbours are listed, so longer bonds may be left out.", "The remaining notes are on the crystal's structure and ground state.", "In our tests on oxides and fluorides of Cu or Ag that is beyond divalent, the gap in r²SCAN was typically 45 to 65% narrower than HSE06's, which may itself be too wide."], "caution": "Some of these results are doubtful; see the notes after them.", "values": {"host_band_gap_eV": 2.17, "stable_charges": [1, 0], "further_charges_may_be_stable": true, "transition_levels": [{"charges": "+1/0", "above_valence_band_eV": null, "below_conduction_band_eV": null}], "formation_energy_with_fermi_level_at_valence_band_top_eV": {"+1": -1.41, "0": null}, "formation_energy_with_fermi_level_in_mid_gap_eV": -0.32, "growth_for_these_energies": {"chemical_potentials_from_elements_at_0_K_eV": {"La": -8.06, "Sr": -5.24}, "in_equilibrium_with": ["solid Sr₂CuO₃ from the Materials Project", "solid SrLaCuO₄ from the Materials Project"]}}, "structure": {"cell": {"a": 6.711, "b": 5.449, "c": 10.74, "beta": 113.7}, "sites": [["Sr", "4e", 0.2876, 0.2247, 0.2051], ["Sr", "4e", 0.2876, 0.7339, 0.4397], ["Cu", "4e", 0.0006, 0.2437, 0.3831], ["O", "2a", 0, 0, 0], ["O", "4e", 0.0007, 0.5066, 0.7749], ["O", "4e", 0.3081, 0.7277, 0.1892], ["O", "4e", 0.3092, 0.2361, 0.4646]], "relaxed_in": "r²SCAN", "starting_structure": "a calculated one from the Materials Project"}, "ground_state": {"method": "r²SCAN", "program": "our DFT code", "energy_above_hull_meV_per_atom": 0, "magnetic_order": "none"}, "notes_on_the_results": {"notes": ["Aligned by the mean electrostatic potential, HSE06's valence-band top lies 0.77 eV below r²SCAN's, and its conduction-band bottom 0.35 eV above r²SCAN's, whose gap is 1.05 eV with the supercell's settings. Unless it is said below, a deep level stays put while those edges move, so its depth changes by that edge's shift.", "The level (+1/0) isn't settled: at a charge of 0, the search for a trapped electron found only one that has at most a quarter of its orbital on any one atom, and whose depth this method can't give. Such a carrier can still be a small polaron that one atom shares with its neighbours. By r²SCAN or r²SCAN+rVV10, with the self-interaction taken out, most that we examined had over two thirds of their orbital on seven atoms. It isn't known whether the defect can turn negative.", "At a charge of +1, it has 8 O at 2.41 to 2.65 Å, where Sr had 8 O at 2.48 to 2.75 Å.", "By these energies the crystal can't form from O₂ at 1000 K and 1 bar (−1.10 eV for O), so the growth that needs the least of that gas is taken, whether or not it is the best.", "Where La has a partly filled d or f shell, its levels are less sure, since r²SCAN misplaces such a shell. At a charge of −1 the extra electrons spread widely from each of the search's usual starting structures that settled in PBEsol, whose conduction band lies too low. So four distorted starting structures were relaxed again at a k-point where that band lies 0.08 eV higher. None gave a settled structure with those electrons localised in the gap. A DX centre isn't ruled out.", "These further numbers aren't settled. At a charge of 0 the search for a trapped electron found one that is bound by 0.40 eV, but only 20% of it lies on its leading atom. The distortion that traps the electron costs 0.27 eV, so that its light would peak at 1.51 eV.", "These numbers aren't settled, and are only for information. With the Fermi level at the valence-band top, the formation energy came out at 0.60 eV or less at a charge of 0. A bound isn't a run's energy, but that of the next charge with a weakly bound carrier added.", "With the Fermi level less than 1.41 eV above the valence-band top its energy is below zero, so it would form until it had pushed the Fermi level back."], "on_the_method": {"known_error": "Twenty donors' levels were 0.15 eV from measured ones on average, but the seven deeper than 0.1 eV were 0.4 off and the worst 1.4; formation energies were 0.5 eV off for Schottky and Frenkel pairs, nearly all in halides, and a like calculation of neutral oxygen vacancies was 0.8 eV off."}}, "run_times": {"this_property": ["Our DFT code, r²SCAN single point (26 atoms, 36 k-points): 17 s on 4 vCPUs (AMD EPYC).", "Our DFT code, HSE06 single point with band energies (26 atoms, 50 k-points, bands at 5 k-points): 6.5 min on 16 vCPUs (AMD EPYC).", "Our DFT code, r²SCAN single point with band energies (26 atoms, 64 k-points, bands at 4 k-points): 11 s on 16 vCPUs (Intel Xeon).", "Our DFT code, r²SCAN DFPT Γ-point phonons, permittivity and Born charges with their ground state (26 atoms, 72 k-points, further k-points of its own for the field's response): 2.9 min on 16 vCPUs (AMD EPYC).", "pydefect, finite-size charge corrections, 16 runs: 2 to 5 s each on 4 vCPUs, summing to 44 s.", "Its runs, timed or not, include those on the perfect crystal, and any on an element, but not those behind its hull of competing phases."]}}